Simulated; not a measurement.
{"formula": "HfZr2RhAu2Al3", "space_group": "Amm2", "property": "Mössbauer parameters", "of": {"nucleus": "197Au"}, "method": {"name": "r²SCAN", "program": "dft", "known_error": "Those of linear gold(I) were 11 to 38% too small, and those of square-planar gold(III) up to 1.9 mm/s off, most of all where the measured one is near zero."}, "notes": ["Spin–orbit coupling is left out, which can move the gradients at and beside Hf and Au. In our tests it moved some heavy elements' by next to nothing, and Bi's in Bi₂Se₃ by over half.", "The line was fitted to shifts from −1.47 to +2.45 mm/s, so one outside that range may be further off."], "values": {"sites": {"Au": {"isomer_shift_mm_per_s": null, "quadrupole_splitting_mm_per_s": -1.27, "Vzz_1e21_V_per_m2": -11.9, "asymmetry": 0.24, "Vzz_axis": "along a"}}}, "structure": {"cell": {"a": 4.115, "b": 11.615, "c": 6.759}, "sites": [["Hf", "2a", 0, 0, 0], ["Zr", "4d", 0, 0.205, 0.3875], ["Rh", "2a", 0, 0, 0.5973], ["Au", "4e", 0.5, 0.1648, 0.0915], ["Al", "2b", 0.5, 0, 0.3541], ["Al", "4e", 0.5, 0.1204, 0.7119]], "relaxed_in": "r²SCAN", "starting_structure": "a calculated one from the Open Quantum Materials Database"}, "ground_state": {"method": "r²SCAN", "program": "dft", "energy_above_hull_meV_per_atom": 0, "magnetic_order": "none"}, "notes_on_the_results": {"notes": ["The parameters are for atoms at rest. Velocities are for the γ ray of 77.3 keV. The splitting has the sign of eQVzz, for the ground level's tabulated quadrupole moment Q of +547 mb (Stone, IAEA, INDC(NDS)-0833, 2021).", "At Au the isomer shift comes out as +6.05 mm/s.", "By Löwdin's projections in the DFT code, Au's d orbitals hold 9.44 electrons, and dxy + dx²−y² − (dxz + dyz)/2 − dz² is +0.01, with z along the axis of Vzz. These counts move charge from anions to cations, so they compare only between sites with like neighbours, and to about 0.03 electron. A positive imbalance makes Vzz more positive, but uneven p orbitals, which aren't counted, often outweigh it.", "The isomer shift is against a source in Pt, from the density at the nucleus by a straight line that is fitted to the measured shifts of 12 sites. It misses those by nearly a fifth of their range, so the shift isn't given as a value."]}, "run_times": {"this_property": ["r²SCAN single point with electric field gradients (9 atoms, 2,448 k-points): 4.6 min on 4 vCPUs (Intel Xeon).", "r²SCAN single point with electric field gradients on a coarser k-mesh as a check (9 atoms, 1,152 k-points): 63 s on 4 vCPUs (Intel Xeon).", "r²SCAN single point (9 atoms, 540 k-points): 51 s on 4 vCPUs (AMD EPYC).", "Together these used 26 vCPU-minutes."]}}